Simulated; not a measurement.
{"material": "Zn0.67Mg0.33O with Sn on 4.17% of the cation sites and compensating vacancies on 4.17% of the cation sites, stress-free", "wanted": "its permittivity, stiffness and piezoelectric constants", "series": ["Zn0.67Mg0.33O with 2 X on cation sites and 2 cation vacancies, in a cell of 48 formula units, stress-free: the element X changes", "Zn0.67Mg0.33O with n Sn on cation sites and n cation vacancies, in a cell of 48 formula units, stress-free: the number n changes"], "method": "Plane-wave PAW DFT in our DFT code, at 0 K, in a neutral periodic cell of 48 formula units, Zn28Mg16Sn2O48, with a smooth cutoff centred at 570 eV (510 in HSE06). Structures were searched with the learned potential PET-MAD, and relaxed on the forces of r²SCAN+rVV10. The cations are in one fixed quasi-random arrangement. Vacancies and guest anions are on the lowest sites that a search of the stress-free phase found. The cell's a and c are relaxed, and it keeps its hexagonal shape. Values in r²SCAN, PBEsol, LDA and HSE06 are each relaxed again in that functional, on its own lattice. Gaps are between the last filled and the first empty level on four k-points that include Γ, after a search for lower electronic states. Optical permittivities and Born charges are by perturbation theory, on k-points that our DFT code refines. The ions' harmonic response, the stiffness and the Berry phases are by finite differences on a shifted 2×2×2 k-mesh, and in HSE06 on those four points.", "definitions": "Permittivities are relative and at fixed strain, stiffnesses are at fixed field, and piezoelectric constants are the proper ones. All are those of one domain, with no part from moving walls, hopping defects or a change of phase. Axis 3 is c, from a cation to the anion that it bonds along c, and the tensors are averaged about it. d33f = e33/C33 and e31f = e31 − e33·C13/C33 are a clamped film's, kt² = e33²/(e33² + ε₀·ε33·C33), and the sound speed is the longitudinal one at open circuit. The effective polar frequency is that at which one vibration with all the Born charges' strength would give the ions' part of the permittivity. The shifts are means along axis 3, for a field or a strain along it, and linearity is tested only there. Coordinations are Hoppe's effective ones.", "known_errors": ["Mean errors of r²SCAN+rVV10 against measurements at room temperature, with marks that were set beforehand: undoped wurtzites' stiffness, 5% on 15 values (mark 10%); undoped wurtzites' piezoelectric constants, 17% on 6 values (mark 20%); undoped wurtzites' static permittivity, 8% on 5 values (mark 15%); d33 in wurtzite alloys other than AlScN, 57% on 4 values (mark 30%), which misses; their gain in d33, 37% on 6 changes with doping (mark 50%); wurtzites' optical permittivity, 12% on 11 values (mark 10%) and 37% on 5 changes with doping (mark 50%), which misses.", "For ZnO and its alloys alone, the sizes were off by these amounts: static permittivity +12 to +18% (2 values); constants e +9 to +43% (3 values); constants d +71 to +122% (2 values); stiffness −19 to +14% (5 values); optical permittivity +13 to +20% (7 values).", "Most alloys' measured values are films' or resonators', and laboratories differ by up to about half, so that error may not all be the method's. Strained films, GaN's piezoelectric constants and hosts other than AlN, GaN and ZnO weren't checked against measurements.", "Against denser k-meshes, in three alloys, the semilocal permittivities, stiffnesses and e33 moved by 0.2% at most, and the shears' e by under 2%.", "In 8 polar cells VASP, along our DFT code's patterns of shifts, differed on average by 12.6% in the ions' part of ε33, 1.2% in e33 and 0.3% in C33.", "In 12 nitride alloys, the standard deviation between two or three quasi-random arrangements was 0 to 8% in e33, 1 to 12% in d33f and 0 to 5% in ε33."], "doubts": ["Some of these results are doubtful; see the notes after them."], "phases": {"wurtzite": {"static_permittivity_33": {"r²SCAN+rVV10": 11.23, "r²SCAN": 10.27, "PBEsol": 11.55, "LDA": 11.49}, "static_permittivity_11": {"r²SCAN+rVV10": 7.25, "r²SCAN": 7.34, "PBEsol": 8.0, "LDA": 7.61}, "optical_permittivity_33": {"r²SCAN+rVV10": 3.73, "r²SCAN": 3.7, "PBEsol": 4.21, "LDA": 4.12}, "optical_permittivity_11": {"r²SCAN+rVV10": 3.64, "r²SCAN": 3.61, "PBEsol": 4.09, "LDA": 4.0}, "e33_C_per_m2": {"r²SCAN+rVV10": 2.15, "r²SCAN": 2.12, "PBEsol": 2.35, "LDA": 2.03}, "e31_C_per_m2": {"r²SCAN+rVV10": -0.48, "r²SCAN": -0.48, "PBEsol": -0.44, "LDA": -0.47}, "e15_C_per_m2": {"r²SCAN+rVV10": -0.38, "r²SCAN": -0.37, "PBEsol": -0.38, "LDA": -0.4}, "d33_pm_per_V": {"r²SCAN+rVV10": 49.1, "r²SCAN": 54.2, "PBEsol": 70.4, "LDA": 36.9}, "d31_pm_per_V": {"r²SCAN+rVV10": -17.5, "r²SCAN": -18.3, "PBEsol": -23.0, "LDA": -13.6}, "d15_pm_per_V": {"r²SCAN+rVV10": -8.4, "r²SCAN": -8.3, "PBEsol": -9.1, "LDA": -9.1}, "d33f_pm_per_V": {"r²SCAN+rVV10": 19.02, "r²SCAN": 21.25, "PBEsol": 26.45, "LDA": 15.81}, "e31f_C_per_m2": {"r²SCAN+rVV10": -2.33, "r²SCAN": -2.39, "PBEsol": -2.68, "LDA": -2.04}, "thickness_coupling_kt2_percent": {"r²SCAN+rVV10": 29.2, "r²SCAN": 33.1, "PBEsol": 37.8, "LDA": 24.0}, "C33_GPa": {"r²SCAN+rVV10": 113, "r²SCAN": 100, "PBEsol": 89, "LDA": 128}, "C11_GPa": {"r²SCAN+rVV10": 185, "r²SCAN": 184, "PBEsol": 174, "LDA": 188}, "C12_GPa": {"r²SCAN+rVV10": 115, "r²SCAN": 109, "PBEsol": 104, "LDA": 116}, "C13_GPa": {"r²SCAN+rVV10": 97, "r²SCAN": 90, "PBEsol": 85, "LDA": 99}, "C44_GPa": {"r²SCAN+rVV10": 46, "r²SCAN": 45, "PBEsol": 42, "LDA": 44}, "sound_speed_along_c_km_per_s": {"r²SCAN+rVV10": 5.79, "r²SCAN": 5.62, "PBEsol": 5.51, "LDA": 5.86}, "gap_eV": {"r²SCAN+rVV10": 1.81, "r²SCAN": 1.75, "PBEsol": 1.19, "LDA": 1.35}, "lattice_constants_A": {"r²SCAN+rVV10": [3.292, 4.975], "r²SCAN": [3.291, 5.041], "PBEsol": [3.291, 5.044], "LDA": [3.256, 4.956]}, "no_value": {"HSE06": "It had 1 of its 24 columns turn over. It ended with a mean buckling of 0.49 Å, 1 column flat, and its atoms 0.07 Å rms sideways from their sites."}, "what_explains_them_in_r²SCAN+rVV10": {"c_over_a": 1.511, "mean_u": 0.4102, "least_and_most_buckling_of_a_column_A": [-0.08, 0.52], "volume_per_cation_site_A3": 23.35, "density_g_per_cm3": 4.778, "by_element": {"Zn": {"coordination": 4.0, "bond_A": 1.97, "bader_charge_e": 1.28, "born_charge_11_33_e": [2.02, 2.06], "shift_against_O_pm_per_MV_per_cm": 0.39, "shift_against_O_pm_per_percent_of_strain": 1.51}, "Mg": {"coordination": 4.0, "bond_A": 1.972, "bader_charge_e": 1.74, "born_charge_11_33_e": [1.88, 2.04], "shift_against_O_pm_per_MV_per_cm": 0.6, "shift_against_O_pm_per_percent_of_strain": 2.29}, "Sn": {"coordination": 4.8, "bond_A": 2.027, "bader_charge_e": 2.44, "born_charge_11_33_e": [3.31, 3.88], "shift_against_O_pm_per_MV_per_cm": 0.47, "shift_against_O_pm_per_percent_of_strain": 1.51}, "O": {"coordination": 3.9, "bond_A": 1.974, "bader_charge_e": -1.43, "born_charge_11_33_e": [-1.94, -2.04]}}, "largest_shear_stress_that_the_held_shape_leaves_GPa": 0.2, "vacancies'_and_guest_anions'_sites": [{"what": "cation vacancy", "bonded_sites": ["O", "O", "O", "O"], "nearest_dopant_A": 3.1, "nearest_vacancy_A": 3.1}, {"what": "cation vacancy", "bonded_sites": ["O", "O", "O", "O"], "nearest_dopant_A": 3.3, "nearest_vacancy_A": 3.1}], "effective_polar_frequency_11_33_per_cm": [439, 321], "ions'_part_of_the_permittivity_33": {"linear": 7.49, "between fields of ±1 MV/cm": 7.49}, "with_the_ions_clamped": {"e33_C_per_m2": -0.34, "C33_GPa": 268}, "ions'_part_of_e33_C_per_m2": {"linear": 2.49, "between strains of ±0.5%": 2.53}}}}, "changes": {"from": "ZnO with Mg on 33.3% of the cation sites, stress-free", "the wurtzite phase's static permittivity along c": {"r²SCAN+rVV10": 3.01, "r²SCAN": 1.95, "PBEsol": 2.53, "LDA": 3.0, "methods_agree_on_the_sign": "yes"}, "the wurtzite phase's e33, in C/m²": {"r²SCAN+rVV10": 0.7, "r²SCAN": 0.73, "PBEsol": 0.97, "LDA": 0.58, "methods_agree_on_the_sign": "yes"}, "the wurtzite phase's d33 with its plane clamped, in pm/V": {"r²SCAN+rVV10": 11.67, "r²SCAN": 14.21, "PBEsol": 19.19, "LDA": 8.79, "methods_agree_on_the_sign": "yes"}, "the wurtzite phase's thickness coupling kt², in %": {"r²SCAN+rVV10": 16.4, "r²SCAN": 21.4, "PBEsol": 26.6, "LDA": 12.1, "methods_agree_on_the_sign": "yes"}, "the wurtzite phase's C33, in GPa": {"r²SCAN+rVV10": -84, "r²SCAN": -97, "PBEsol": -101, "LDA": -78, "methods_agree_on_the_sign": "yes"}}, "r²SCAN+rVV10_structure_of_the_wurtzite_phase": {"cell_A": [[9.877, 0.0, 0.0], [0.0, 11.405, 0.0], [0.0, 0.0, 9.951]], "fractional_positions": {"Zn": "0.9993 0.9999 0.0034; 0.1727 0.2464 0.0013; 0.0019 0.1649 0.2493; 0.0011 0.9951 0.4989; 0.1638 0.2538 0.5019; 0.0062 0.1645 0.7588; 0.1791 0.4151 0.7517; 0.1682 0.9175 0.2566; 0.1678 0.9220 0.7484; 0.3334 0.1679 0.2601; 0.5015 0.4175 0.2529; 0.4986 0.2505 0.5043; 0.3383 0.5024 0.0078; 0.4957 0.7506 0.0030; 0.5016 0.9184 0.2517; 0.4965 0.7498 0.5007; 0.4977 0.9152 0.7543; 0.8317 0.2538 0.0085; 0.6659 0.1675 0.2516; 0.6637 0.9958 0.5068; 0.8321 0.2335 0.4969; 0.6634 0.1663 0.7586; 0.6697 0.4966 0.0095; 0.8293 0.9196 0.2572; 0.6537 0.5078 0.4942; 0.8373 0.7449 0.5155; 0.6630 0.6736 0.7563; 0.8360 0.9180 0.7477", "Mg": "0.1681 0.4130 0.2504; 0.0015 0.4974 0.9651; 0.1632 0.7507 0.9513; 0.1538 0.7444 0.5224; 0.3319 0.0007 0.0042; 0.4988 0.2512 0.0045; 0.3324 0.9965 0.5023; 0.3357 0.1670 0.7491; 0.4998 0.4181 0.7564; 0.3344 0.6710 0.2573; 0.3252 0.4978 0.4982; 0.3359 0.6638 0.7472; 0.6679 0.0007 0.9993; 0.8415 0.4177 0.2853; 0.8319 0.7522 0.9748; 0.6640 0.6690 0.2477", "Sn": "0.0006 0.6700 0.2173; 0.8443 0.4230 0.7096", "O": "0.9989 0.9970 0.2035; 0.1680 0.2462 0.1994; 0.0010 0.1620 0.4490; 0.1736 0.4091 0.4421; 0.9997 0.0037 0.6980; 0.1676 0.2489 0.7034; 0.9979 0.1696 0.9565; 0.1761 0.4137 0.9585; 0.9964 0.4943 0.1944; 0.1757 0.7543 0.1874; 0.9960 0.6883 0.4174; 0.1676 0.9107 0.4553; 0.0110 0.5015 0.7521; 0.1748 0.7554 0.7214; 0.9991 0.6661 0.0039; 0.1659 0.9227 0.9499; 0.3335 0.0016 0.2030; 0.4991 0.2513 0.2016; 0.3338 0.1635 0.4585; 0.4967 0.4164 0.4524; 0.3368 0.0026 0.6991; 0.5026 0.2536 0.7051; 0.3383 0.1649 0.9468; 0.5033 0.4168 0.9533; 0.3350 0.5044 0.2074; 0.4987 0.7513 0.2026; 0.3254 0.6679 0.4563; 0.4989 0.9157 0.4501; 0.3397 0.4991 0.6960; 0.4990 0.7504 0.6991; 0.3357 0.6644 0.9456; 0.4996 0.9175 0.9537; 0.6667 0.0022 0.1971; 0.8345 0.2566 0.2102; 0.6616 0.1623 0.4510; 0.8219 0.4099 0.4921; 0.6648 0.0025 0.7060; 0.8352 0.2464 0.7012; 0.6667 0.1688 0.9566; 0.8252 0.4131 0.9270; 0.6774 0.4984 0.2115; 0.8244 0.7557 0.1867; 0.6667 0.6703 0.4457; 0.8301 0.9150 0.4544; 0.6645 0.5040 0.6999; 0.8264 0.7525 0.7108; 0.6635 0.6632 0.9567; 0.8335 0.9206 0.9481"}}, "notes_on_the_results": {"doubts": ["The methods disagree widely on the wurtzite phase's d33 with its plane clamped, in pm/V: from 15.81 to 26.45."]}, "run_times": ["one phase's search with PET-MAD, and its r²SCAN+rVV10 relaxations in our DFT code, 2 runs (94 atoms): 431 to 915 s each on 8 vCPUs (AMD EPYC, Intel Xeon).", "r²SCAN+rVV10 relaxations and responses to fields and strains, for 1 phase, in our DFT code (94 atoms): 4,057 s on 16 vCPUs (AMD EPYC).", "the phases relaxed again in r²SCAN, in our DFT code, with steps from PET-MAD (94 atoms): 131 s on 8 vCPUs (Intel Xeon).", "r²SCAN relaxations and responses to fields and strains, for 1 phase, in our DFT code (94 atoms): 3,032 s on 16 vCPUs (AMD EPYC).", "the phases relaxed again in PBEsol, in our DFT code, with steps from PET-MAD (94 atoms): 112 s on 8 vCPUs (Intel Xeon).", "PBEsol relaxations and responses to fields and strains, for 1 phase, in our DFT code (94 atoms): 4,245 s on 16 vCPUs (Intel Xeon).", "the phases relaxed again in LDA, in our DFT code, with steps from PET-MAD (94 atoms): 60 s on 8 vCPUs (Intel Xeon).", "LDA relaxations and responses to fields and strains, for 1 phase, in our DFT code (94 atoms): 2,247 s on 16 vCPUs (AMD EPYC).", "HSE06 relaxations and responses to fields and strains, for 1 phase, in our DFT code (94 atoms): 10,617 s on 16 vCPUs (AMD EPYC)."]}